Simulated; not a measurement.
{"formula": "Sr2RhTiO6", "space_group": "C2/m", "property": "magnetocrystalline anisotropy and orbital moments", "method": {"name": "r²SCAN with spin–orbit coupling, by second variation with a local stand-in for r²SCAN's exchange–correlation kernel in the spins' response", "program": "dft", "known_error": "On 20 ferromagnetic metals in our tests, given their measured structures and orders, it had the measured easy direction for 15 and the anisotropy constant within a factor of two for 10, but another order can reverse its sign."}, "notes": ["These values belong to the calculated collinear order, which may well not be the real one, and another order would have others.", "The finest k-mesh has 2,744 points, with 76 empty bands and a smearing of 0.1 eV.", "An element's sites are numbered as they come in the structure.", "The remaining notes are on the crystal's structure and ground state.", "Without a U, r²SCAN can turn an insulating oxide or halide with moments into a metal.", "r²SCAN can give a metal moments that are too large, or that the real one lacks, and can choose the wrong order."], "caution": "The crystal's structure or ground state is in some doubt; see the notes after the results.", "structure": {"cell": {"a": 9.573, "b": 5.521, "c": 5.541, "beta": 125.37}, "sites": [["Sr", "4i", 0.2501, 0, 0.7507], ["Rh", "2a", 0, 0, 0], ["Ti", "2d", 0, 0.5, 0.5], ["O", "4i", 0.2523, 0, 0.2827], ["O", "8j", 0.0155, 0.252, 0.7633]], "relaxed_in": "r²SCAN", "starting_structure": "a calculated one, made by putting other elements into a structure from the Materials Project or the Crystallography Open Database and relaxing it with the learned potential PET-OMat"}, "values": {"anisotropy_constant_MJ_per_m3": null}, "ground_state": {"method": "r²SCAN", "program": "dft", "energy_above_hull_meV_per_atom": 0, "magnetic_order": "ferromagnetic"}, "notes_on_the_results": {"notes": ["None of the figures below is given as a value, since it is an oxide or a halide that comes out as a metal, which is often false and then spoils the anisotropy.", "Spin–orbit coupling is added to the collinear state by second variation. In r²SCAN the spin moments within atomic spheres are Rh 0.48, Ti −0.03, O1 0.07, O2 0.07 μB. The net spin moment gives μ₀M = 0.10 T.", "The easiest direction comes out as [0.73 0 1]. Spins along b cost 0.017 meV per magnetic atom more, and along [−0.23 0 1], the hardest, 0.056. The barrier between the first two is K = 0.023 MJ/m³, to within about 0.062 from the k-points and their smearing.", "Orbital moments within atomic spheres, in second variation, with the spins along [0.73 0 1] and then along b, and positive where parallel to the atom's spin: Rh 0.061 and 0.061; O1 0.008 and 0.003; O2 0.003 and 0.006 μB.", "The remaining notes are on the crystal's structure and ground state.", "The ground state leaves out spin–orbit coupling, which is strong on Rh, and can change or remove the moments, and with them the order and any gap."]}, "run_times": {"this_property": ["r²SCAN single point with force-theorem magnetic anisotropy, 2 runs (10 atoms, 7×7×7 k-mesh, spin-polarised): 35 s and 1.9 min (14×14×14 k-mesh for the non-self-consistent bands) on 16 vCPUs (AMD EPYC).", "pymatgen, Ewald sums of magnetic dipoles: 2 s on 4 vCPUs (AMD EPYC).", "Together these used 40 vCPU-minutes."]}}